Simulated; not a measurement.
{"formula": "HfTiPdAu", "space_group": "P4mm", "property": "Bader charges", "method": {"name": "r²SCAN, with Bader's analysis of the density", "program": "our DFT code", "known_error": "In our tests on over 100 crystals, our DFT code's and VASP's mean charges of an element differed by 0.01 e in the median, and by about 0.3 e at most, in perchlorates, where our DFT code's match a calculation with all the electrons."}, "notes": ["A Bader charge is not an oxidation state: in a salt it's usually smaller, and in an alloy it also counts how the atoms share the space.", "Our own script averages the atoms' charges, and gives any maximum of the density on a bond between two like atoms of a non-metal or metalloid to those atoms.", "Electrons between the atoms, as in an electride, count as an atom's unless the density has a maximum there.", "The values leave out spin–orbit coupling."], "structure": {"cell": {"a": 3.36, "c": 6.188}, "sites": [["Hf", "1a", 0, 0, 0], ["Ti", "1b", 0.5, 0.5, 0.2937], ["Pd", "1b", 0.5, 0.5, 0.7729], ["Au", "1a", 0, 0, 0.5089]], "relaxed_in": "r²SCAN", "starting_structure": "a calculated one from the Alexandria database"}, "values": {"mean_charges_e": {"Hf": 0.99, "Ti": 1.02, "Pd": -0.94, "Au": -1.07}, "mean_basin_volumes_Å3": {"Hf": 16.6, "Ti": 12.3, "Pd": 19.2, "Au": 21.7}}, "ground_state": {"method": "r²SCAN", "program": "our DFT code", "energy_above_hull_meV_per_atom": 72, "magnetic_order": "none"}, "run_times": {"this_property": ["Our DFT code, r²SCAN single point with Bader charges (4 atoms, 3,072 k-points): 37 s on 4 vCPUs (AMD EPYC)."]}}